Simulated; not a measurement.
{"formula": "Co2SbTe2", "space_group": "P6_3/mmc", "property": "electric field gradients and quadrupole couplings", "method": {"name": "r²SCAN+rVV10", "program": "dft", "known_error": "In our tests on 74 crystals, 83 quadrupole couplings of various elements lay typically 10% from the measured ones, and within 25% four times in five, though small ones can be far off."}, "notes": ["The gradients are for atoms at rest. Vzz is the tensor's principal value of largest size. A coupling is the size of eQVzz/h, for the isotope's tabulated quadrupole moment Q (Stone, IAEA, INDC(NDS)-0833, 2021).", "Spin–orbit coupling is left out, which can move the gradients at and beside Sb and Te. In our tests it moved some heavy elements' by next to nothing, and Bi's in Bi₂Se₃ by over half.", "The remaining notes are on the crystal's structure and ground state.", "r²SCAN puts the magnetic metals Cr, Fe and Co too low in energy beside many of their compounds, so this crystal's energy above the hull may be too high."], "caution": "Some of these results are doubtful; see the notes after them.", "values": {"sites": {"Co": {"Vzz_1e21_V_per_m2": -0.54, "asymmetry": 0.0, "isotope": "59Co", "quadrupole_coupling_size_MHz": 5.44, "highest_NQR_line_MHz": 1.17}, "Sb": {"Vzz_1e21_V_per_m2": 16.3, "asymmetry": 0.0, "Vzz_axis": "along c", "isotope": "121Sb", "quadrupole_coupling_size_MHz": 214, "highest_NQR_line_MHz": 64.3}, "Te": {"Vzz_1e21_V_per_m2": -4.62, "asymmetry": 0.0}}}, "structure": {"cell": {"a": 3.796, "c": 16.189}, "sites": [["Co", "4e", 0, 0, 0.1695], ["Sb", "2c", "1/3", "2/3", 0.25], ["Te", "4f", "1/3", "2/3", 0.5897]], "relaxed_in": "r²SCAN+rVV10", "starting_structure": "a calculated one, made by putting other elements into a structure from the Materials Project or the Crystallography Open Database and relaxing it with the learned potential PET-OMat"}, "ground_state": {"method": "r²SCAN+rVV10", "program": "dft", "energy_above_hull_meV_per_atom": 69, "magnetic_order": "none"}, "notes_on_the_results": {"notes": ["By Löwdin's projections, Sb's p orbital along the axis of Vzz holds 1.06 electrons, and the two across it 1.19 each on average. These counts move charge from anions to cations, so they compare only between sites with like neighbours, and to about 0.03 electron. In our tests an imbalance of under 0.2 electron followed the gradient poorly.", "At Co and Te, a coarser mesh of k-points may change the gradient by up to a quarter, or by 0.04 × 10²¹ V/m² where it is small."]}, "run_times": {"this_property": ["r²SCAN+rVV10 single point with electric field gradients, 2 runs (10 atoms): 11 s (1,156 k-points) and 16 s (2,420 k-points) on 16 vCPUs (AMD EPYC).", "r²SCAN+rVV10 single point (10 atoms, 507 k-points): 26 s on 4 vCPUs (AMD EPYC).", "Together these used 8.9 vCPU-minutes."]}}